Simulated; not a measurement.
{"formula": "MgZr2Au", "space_group": "P4mm", "property": "optical response and colour of a metal", "method": {"name": "r²SCAN", "program": "dft", "known_error": "In our tests on 21 metals, its reflectance near 633 nm missed the measured one by 4 percentage points in the median, but by 19 to 28 in copper, TiN and AuAl₂, and in an earlier test by 38 in VN."}, "notes": ["The spectrum is that of independent particles, without local fields or spin–orbit coupling. The free electrons' damping isn't calculated, but taken as 0.1 eV. The transitions between bands are smeared by 0.1 eV, and their lifetimes, which would smooth peaks and dips, are left out.", "A reflectance is a flat surface's at normal incidence, and the colour is that of its mirror reflection in daylight. They and ε are means over polarisations. The film is free-standing and has that mean ε, and the sunlight is AM1.5G. The sphere is far smaller than the wavelength, and a value for a range is a mean over photon energy.", "r²SCAN puts the filled d bands of Au too high, so any transitions from them begin too low, in a true metal by some tenths of an eV.", "The lowest plasmon is taken as the first energy at which ε₁ rises through zero with an ε₂ under 2, or under 5 if that zero is sharp. The strongest peak of energy loss can lie far higher. Over 8 eV ε₁ often grazes zero, so the plasmon can be many eV wide, and another zero could have counted. Its energy hasn't been tested against measurement."], "values": {"unscreened_plasma_energy_of_free_electrons_eV": 3.95, "least_unscreened_plasma_energy_over_polarisations_eV": 3.85, "polarisation_of_plasmon_and_onset": "none, as they are those of the mean ε", "lowest_plasmon_eV": 13.21, "interband_onset_eV": null, "reflectance_percent": {"450 nm": 58, "550 nm": 61, "633 nm": 63, "650 nm": 63}, "permittivity_at_633_nm": {"ε1": -6.9, "ε2": 26}, "interband_ε2": {"0.5 eV": 41, "0.75 eV": 41, "1 eV": 40, "1.25 eV": 35, "1.5 eV": 34, "2 eV": 24, "3 eV": 13, "5 eV": 6.6}, "plasmonic_quality_−ε1/ε2_at_633_nm": 0.27, "colour_CIELAB": {"L*": 82, "a*": 0, "b*": 3, "C*": 3}, "sunlight_absorbed_by_an_opaque_piece_percent": 38, "daylight_through_a_10_nm_film_percent": 20, "width_of_hyperbolic_range_eV": 0.0, "absorption_of_a_small_sphere_in_water_um2_per_um3": {"400 to 700 nm": 15, "700 to 1350 nm": 4.0}, "mean_interband_ε2_from_800_to_2500_nm": 38}, "structure": {"cell": {"a": 3.226, "c": 8.117}, "sites": [["Mg", "1a", 0, 0, 0], ["Zr", "1a", 0, 0, 0.4377], ["Zr", "1b", 0.5, 0.5, 0.7034], ["Au", "1b", 0.5, 0.5, 0.203]], "relaxed_in": "r²SCAN", "starting_structure": "a calculated one from the Alexandria database"}, "ground_state": {"method": "r²SCAN", "program": "dft", "energy_above_hull_meV_per_atom": 56, "magnetic_order": "none"}, "notes_on_the_results": {"notes": ["The free electrons' plasma energy is 3.95 eV (4.0 across c and 3.9 along c). The mean ε₁ first rises through zero at 0.73 eV, but with an ε₂ of 46 that is too damped to count as a plasmon. The lowest zero that is sharp, or has little loss, is the plasmon at 13.21 eV.", "The mean ε₂ of the transitions between bands is already over 1 at 0.3 eV, the lowest energy that is looked at, so no onset is given. A clear window, in which it stays under 1 just above the plasmon, is looked for only where the plasmon lies under 5 eV.", "At 633 nm, depending on the polarisation, it reflects 60% across c and 69% along c, a contrast of 9 points.", "The absorption of a small sphere of it in water has no strong, clear peak between 0.5 and 5 eV, but rises to 79 μm² per μm³ by 5 eV. The sphere's plasmon needs ε₁ near −3.5 and a small ε₂.", "From 1.05 eV to 1.45 eV, ε₁ is negative for one polarisation and positive for another, and that is the widest of several such stretches. But to count as hyperbolic it has to be larger in size than ε₂ in both, and no such range is 0.05 eV wide. Within that stretch it comes nearest at 1.24 eV, where ε is 6.1 + 36i across c and −5.8 + 38i along c."]}, "run_times": {"this_property": ["r²SCAN single point with independent-particle optics (4 atoms, 726 k-points, 363-point k-mesh for the optics, 63 bands, k·p interpolation between the k-points): 32 s on 4 vCPUs (AMD EPYC)."]}}